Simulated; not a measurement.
{"property": "hyperfine couplings of a paramagnetic defect, as ESR and ENDOR would see them", "host": "bulk hexagonal BN", "formula": "BN", "defect": "Al on a site of B next to Be on a site of B", "symbol": "Al_B–Be_B", "charge": 0, "spin_S": "1/2", "method": "Every coupling is calculated by DFT, and not measured, in the plane-wave PAW program VASP 6.6.1 (a patched build), with the tensors as in Szász, Hornos, Marsman and Gali (Phys. Rev. B 88, 075202). Each is under its method's name: the screened hybrid HSE06; DD-PBE0, an unscreened hybrid with a share of 1/ε∞ = 0.262 of exact exchange (with ε∞ from r²SCAN in our DFT code); the meta-GGA r²SCAN; or the GGA PBEsol. With less exact exchange a trapped carrier tends to spread further. The cell has 168 sites, on the measured lattice (Wyckoff, Crystal Structures, volume 1, 1963), with the Γ point alone, a cutoff of 400 eV and the PAW files Al_GW, B, Be_sv and N. The starting structure and the spin came from an earlier search over sites, shapes and spins, in r²SCAN and HSE06 in our DFT code. HSE06 relaxed it at that spin, aiming at forces under 0.05 eV/Å. Each method was then made self-consistent at that one structure and spin, from HSE06's orbitals. The contact term includes VASP's perturbative term for the core's polarisation at B and N, which VASP finds with a GGA's potential in every method. It leaves out the frozen core's polarisation at Al. The calculation is scalar-relativistic, with no spin–orbit coupling, and so has no g shift and no orbital term. It has no vibrations either. Nuclear spins, moments and abundances are from EasySpin's table, after Stone (IAEA INDC(NDS)-0658 and 0650).", "lab_check": "For nuclei other than transition-metal guests' own, the method passed its check against 73 measured couplings of 45 centres: HSE06's median error in a coupling's size was 7%, with 65 within 30%. DD-PBE0's was 7%, r²SCAN's 10% and PBEsol's 19%. HSE06's median error in 16 measured quadrupole couplings' sizes was 8%, and 58 of 71 centres had the point group of their source's model. Signs weren't checked, and many of the measured values were read from abstracts or from others' tables. Another 8 measured centres have no finished calculation.", "known_error": "In tests in HSE06 on a few centres, the largest coupling of the atom with the most spin changed by up to 7% in a cell twice as large (5 centres, in SiC, AlN, Si₃N₄ and HfO₂), by up to 3% with a higher cutoff and finer grids (9 centres), and by under 1% when relaxed further (10). In the first two of those tests, weaker couplings changed by up to 11% and 6%. All of those were at the Γ point. For five more centres in smaller cells of InGaZnO₄, In₂O₃ and ZnO, three of them at a mean-value point, the higher cutoff and finer grids changed none by over 4%. In narrower gaps the spin reaches further, and the errors are larger: for Se⁺ in Si, in PBEsol, 512 sites on a mesh changed the nearest Si's coupling by about 20%, and a weaker one by over a factor of two. Each PAW file was tested on a few small radicals or free ions, against all-electron X2C in PySCF in the same functional, with the coupling's operator by our own code. Each isotope below has VASP's error in a for the worst test with s-like spin, and for the worst with pure p or d spin, whose a comes from polarisation alone, where there was such a test. Those errors are percentages of the all-electron HSE06 value, and a positive one lies on the side away from zero. With p or d spin, much of r²SCAN's and PBEsol's difference from HSE06 in a is this error in the core's treatment, so b and the atoms' spins compare the functionals more fairly. The field gradients weren't tested in that way. Quadrupole couplings of B, Zn, Ga, Ge and In may be somewhat off. Searching 61 defects again, with three times the random moves, found a lower state at 7 of their 183 stable charges (4%).", "definitions": "Couplings are for H = S·A·I, with the state's whole spin S, and include the sign of the isotope's magnetic moment. The isotropic part a is the contact term. The axial part b is half of the dipolar principal value of largest size, so an axial tensor has a + 2b along its axis and a − b across it. At g = 2, 28.0 MHz splits a line by 1 mT. Vzz is the electric field gradient's principal value of largest size, and η is |Vxx − Vyy|/|Vzz|. In the methods other than HSE06, b and Vzz are from the principal values whose axes lie nearest to HSE06's. An atom's spin is the net spin, in electrons, of all the space that is nearer to it than to any other atom, so a vacancy's is shared among its neighbours. The parts by angular momentum are those within its PAW sphere, which misses much of a diffuse orbital and can take in some of a neighbour's. Places are in Å from the defect's middle. They and the axes are in the Cartesian frame of the primitive cell below. A small v is a vacancy.", "notes": ["The quadrupole coupling of Al may be somewhat too small, through its PAW file.", "The quadrupole coupling of Be may be somewhat too large, through its PAW file.", "In r²SCAN the a of Be is a little rough. "], "structure_in_HSE06": {"in_words": "One Be lies on a 3-fold site of B, with 3 N at 1.54 to 1.59 Å. One Al lies between the sites, with 4 N at 1.75 to 2.03 Å. A 3-fold site of B is empty, 2.57 Å from the Be and 1.04 Å from the Al. Those two atoms are 2.79 Å apart.", "atoms_as_element_x_y_z_spin": ["Be 1.70 0.02 0.43 0.01", "Al -0.84 0.01 -0.73 0.01", "N 1.66 1.55 0.30 0.01", "N 3.02 -0.81 0.41 0.06", "N 0.50 -0.92 -0.02 0.71", "N -2.20 -0.84 0.01 0.05", "N -0.82 1.63 -0.05 0.01"]}, "spin_on_all_atoms_by_element": {"HSE06": {"Al": 0.01, "B": 0.01, "Be": 0.01, "N": 0.97}, "DD-PBE0": {"Al": 0.01, "B": 0.01, "Be": 0.01, "N": 0.97}, "r²SCAN": {"Al": 0.01, "B": 0.01, "Be": 0.0, "N": 0.98}, "PBEsol": {"Al": 0.01, "B": 0.04, "Be": 0.01, "N": 0.94}}, "isotopes": {"²⁷Al": {"I": "5/2", "γ/2π_MHz/T": 11.103, "Q_barn": 0.1466, "natural_abundance_percent": 100.0, "tests_on_radicals": {"with s-like spin": {"all_electron_a_in_HSE06_MHz": 640, "VASP's_error_percent": {"HSE06": -1, "r²SCAN": -5, "PBEsol": 0}}, "with pure p spin": {"all_electron_a_in_HSE06_MHz": -118, "VASP's_error_percent": {"HSE06": 4, "r²SCAN": 11, "PBEsol": -4}}, "VASP's_error_in_b_in_HSE06_percent": 0}}, "⁹Be": {"I": "3/2", "γ/2π_MHz/T": -5.983, "Q_barn": 0.0529, "natural_abundance_percent": 100.0, "tests_on_radicals": {"with s-like spin": {"all_electron_a_in_HSE06_MHz": -180, "VASP's_error_percent": {"HSE06": 0, "r²SCAN": -8, "PBEsol": 1}}, "VASP's_error_in_b_in_HSE06_percent": -4}}, "¹⁴N": {"I": "1", "γ/2π_MHz/T": 3.078, "Q_barn": 0.02044, "natural_abundance_percent": 99.632, "tests_on_radicals": {"with s-like spin": {"all_electron_a_in_HSE06_MHz": 127, "VASP's_error_percent": {"HSE06": 2, "r²SCAN": 13, "PBEsol": 5}}, "with pure p spin": {"all_electron_a_in_HSE06_MHz": 26.2, "VASP's_error_percent": {"HSE06": 6, "r²SCAN": 67, "PBEsol": 22}}, "VASP's_error_in_b_in_HSE06_percent": 3}}, "¹¹B": {"I": "3/2", "γ/2π_MHz/T": 13.663, "Q_barn": 0.04059, "natural_abundance_percent": 80.1, "tests_on_radicals": {"with s-like spin": {"all_electron_a_in_HSE06_MHz": 375, "VASP's_error_percent": {"HSE06": 1, "r²SCAN": 2, "PBEsol": 4}}, "with pure p spin": {"all_electron_a_in_HSE06_MHz": -22.0, "VASP's_error_percent": {"HSE06": 99, "r²SCAN": -81, "PBEsol": 5}}, "VASP's_error_in_b_in_HSE06_percent": 2}}}, "about_the_shells": "No symmetry was imposed on the runs. The approximate point group has those of the crystal's operations that keep the nearby atoms within 0.07 Å (0.2 Å in a flexible network, if its bonds match), and the main spins and their couplings within 15%, in HSE06 or on a mesh if one was run. Spins and tensors are averaged over it, since the supercell and its k-point often have less symmetry than the defect. Where they split like nuclei by more than that, the group found is too low. A shell is the nuclei of one element that lie about as far from the defect's middle and whose principal values match within about 5% of the largest, by symmetry or by chance. Its values are their mean, and its place, neighbours and axis are those of one of them. Only the defect's own atoms, those with the most spin and the most strongly coupled are given, and none that lies nearly as close to the defect's image in the next cell. The values are for one frozen structure, whose spin can be gathered on fewer atoms than ESR finds. A real centre that hops or tunnels between like distortions shows their average, and one on another of the host's sites may differ.", "approximate_point_group": "C1", "shells": [{"nucleus": "²⁷Al", "count": 1, "role": "the defect's own", "place_Å": "-0.84 0.01 -0.73", "from_the_nearest_atom_with_the_most_spin_Å": 1.79, "neighbours": "4 N at 1.75 to 2.03 Å", "spin_on_each_atom": {"HSE06": 0.008, "DD-PBE0": 0.008, "r²SCAN": 0.006, "PBEsol": 0.009}, "spin_in_its_sphere_in_HSE06": {"s": -0.004, "p": 0.003, "d": 0.011}, "isotropic_a_MHz": {"HSE06": -35.3, "DD-PBE0": -35.5, "r²SCAN": -33.9, "PBEsol": -26.1}, "axial_b_MHz": {"HSE06": 4.88, "DD-PBE0": 4.94, "r²SCAN": 4.47, "PBEsol": 4.35}, "principal_values_in_HSE06_MHz": [-40.6, -39.8, -25.6], "axis_of_b_in_HSE06": "0.73 -0.44 0.53", "quadrupole_coupling_eQVzz/h_MHz": {"HSE06": -12.8, "DD-PBE0": -12.8, "r²SCAN": -12.3, "PBEsol": -12.3}, "η_in_HSE06": 0.98}, {"nucleus": "⁹Be", "count": 1, "role": "the defect's own", "place_Å": "1.70 0.02 0.43", "from_the_nearest_atom_with_the_most_spin_Å": 1.59, "neighbours": "3 N at 1.54 to 1.59 Å", "spin_on_each_atom": {"HSE06": 0.006, "DD-PBE0": 0.006, "r²SCAN": 0.004, "PBEsol": 0.01}, "spin_in_its_sphere_in_HSE06": {"s": -0.004, "p": 0.002}, "isotropic_a_MHz": {"HSE06": 5.08, "DD-PBE0": 5.08, "r²SCAN": 5.92, "PBEsol": 3.91}, "axial_b_MHz": {"HSE06": -1.7, "DD-PBE0": -1.72, "r²SCAN": -1.55, "PBEsol": -1.31}, "principal_values_in_HSE06_MHz": [7.12, 6.42, 1.68], "axis_of_b_in_HSE06": "0.72 0.55 0.42", "quadrupole_coupling_eQVzz/h_MHz": {"HSE06": 2.32, "DD-PBE0": 2.32, "r²SCAN": 2.21, "PBEsol": 2.25}, "η_in_HSE06": 0.56}, {"nucleus": "¹⁴N", "count": 1, "role": "the one with the most spin in HSE06", "place_Å": "0.50 -0.92 -0.02", "neighbours": "1 B at 1.41 Å, 1 Be at 1.59 Å and 1 Al at 1.79 Å", "spin_on_each_atom": {"HSE06": 0.705, "DD-PBE0": 0.714, "r²SCAN": 0.651, "PBEsol": 0.535}, "spin_in_its_sphere_in_HSE06": {"s": 0.016, "p": 0.477}, "isotropic_a_MHz": {"HSE06": 20.3, "DD-PBE0": 20.2, "r²SCAN": 38.1, "PBEsol": 11.5}, "core's_part_of_a_in_HSE06_MHz": -34.7, "axial_b_MHz": {"HSE06": 35.1, "DD-PBE0": 35.5, "r²SCAN": 33.1, "PBEsol": 26.6}, "principal_values_in_HSE06_MHz": [90.5, -15.3, -14.3], "axis_of_b_in_HSE06": "0.78 -0.18 -0.59", "quadrupole_coupling_eQVzz/h_MHz": {"HSE06": 5.28, "DD-PBE0": 5.35, "r²SCAN": 4.8, "PBEsol": 3.87}, "η_in_HSE06": 0.23}, {"nucleus": "¹¹B", "count": 1, "place_Å": "0.44 -2.31 0.23", "from_the_nearest_atom_with_the_most_spin_Å": 1.41, "neighbours": "3 N at 1.41 to 1.44 Å", "spin_on_each_atom": {"HSE06": -0.001, "DD-PBE0": -0.001, "r²SCAN": -0.006, "PBEsol": 0.004}, "spin_in_its_sphere_in_HSE06": {"s": -0.005, "p": -0.013}, "isotropic_a_MHz": {"HSE06": -24.1, "DD-PBE0": -24.5, "r²SCAN": -26.7, "PBEsol": -16.0}, "core's_part_of_a_in_HSE06_MHz": 2.2, "axial_b_MHz": {"HSE06": 3.53, "DD-PBE0": 3.56, "r²SCAN": 3.18, "PBEsol": 2.67}, "principal_values_in_HSE06_MHz": [-29.0, -26.4, -17.1], "axis_of_b_in_HSE06": "0.04 0.97 -0.23", "quadrupole_coupling_eQVzz/h_MHz": {"HSE06": 3.84, "DD-PBE0": 3.86, "r²SCAN": 3.88, "PBEsol": 3.56}, "η_in_HSE06": 0.07}, {"nucleus": "¹⁴N", "count": 1, "place_Å": "3.02 -0.81 0.41", "from_the_nearest_atom_with_the_most_spin_Å": 2.55, "neighbours": "2 B at 1.41 Å and 1 Be at 1.55 Å", "spin_on_each_atom": {"HSE06": 0.057, "DD-PBE0": 0.056, "r²SCAN": 0.07, "PBEsol": 0.081}, "spin_in_its_sphere_in_HSE06": {"s": 0.003, "p": 0.044}, "isotropic_a_MHz": {"HSE06": 7.68, "DD-PBE0": 7.71, "r²SCAN": 9.42, "PBEsol": 6.74}, "core's_part_of_a_in_HSE06_MHz": -3.19, "axial_b_MHz": {"HSE06": 3.44, "DD-PBE0": 3.35, "r²SCAN": 4.17, "PBEsol": 4.52}, "principal_values_in_HSE06_MHz": [14.6, 4.34, 4.15], "axis_of_b_in_HSE06": "0.80 -0.21 0.57", "quadrupole_coupling_eQVzz/h_MHz": {"HSE06": -1.73, "DD-PBE0": -1.74, "r²SCAN": -1.78, "PBEsol": -1.69}, "η_in_HSE06": 0.37}, {"nucleus": "¹⁴N", "count": 1, "place_Å": "-2.20 -0.84 0.01", "from_the_nearest_atom_with_the_most_spin_Å": 2.7, "neighbours": "2 B at 1.42 Å and 1 Al at 1.77 Å", "spin_on_each_atom": {"HSE06": 0.052, "DD-PBE0": 0.051, "r²SCAN": 0.064, "PBEsol": 0.078}, "spin_in_its_sphere_in_HSE06": {"s": 0.003, "p": 0.04}, "isotropic_a_MHz": {"HSE06": 6.97, "DD-PBE0": 7.03, "r²SCAN": 8.34, "PBEsol": 5.91}, "core's_part_of_a_in_HSE06_MHz": -2.95, "axial_b_MHz": {"HSE06": 3.18, "DD-PBE0": 3.1, "r²SCAN": 3.85, "PBEsol": 4.3}, "principal_values_in_HSE06_MHz": [13.3, 3.84, 3.74], "axis_of_b_in_HSE06": "0.92 0.27 0.30", "quadrupole_coupling_eQVzz/h_MHz": {"HSE06": -1.64, "DD-PBE0": -1.65, "r²SCAN": -1.63, "PBEsol": -1.5}, "η_in_HSE06": 0.11}, {"nucleus": "¹⁴N", "count": 1, "place_Å": "1.71 -2.97 0.31", "from_the_nearest_atom_with_the_most_spin_Å": 2.4, "neighbours": "3 B at 1.43 to 1.47 Å", "spin_on_each_atom": {"HSE06": 0.045, "DD-PBE0": 0.044, "r²SCAN": 0.046, "PBEsol": 0.045}, "spin_in_its_sphere_in_HSE06": {"s": 0.002, "p": 0.034}, "isotropic_a_MHz": {"HSE06": 4.98, "DD-PBE0": 5.06, "r²SCAN": 5.71, "PBEsol": 3.46}, "core's_part_of_a_in_HSE06_MHz": -2.54, "axial_b_MHz": {"HSE06": 2.65, "DD-PBE0": 2.64, "r²SCAN": 2.76, "PBEsol": 2.56}, "principal_values_in_HSE06_MHz": [10.3, 2.53, 2.13], "axis_of_b_in_HSE06": "0.49 -0.42 0.76", "quadrupole_coupling_eQVzz/h_MHz": {"HSE06": 0.56, "DD-PBE0": 0.56, "r²SCAN": 0.58, "PBEsol": 0.61}, "η_in_HSE06": 0.64}, {"nucleus": "¹⁴N", "count": 1, "place_Å": "-0.85 -2.96 0.30", "from_the_nearest_atom_with_the_most_spin_Å": 2.46, "neighbours": "3 B at 1.43 to 1.47 Å", "spin_on_each_atom": {"HSE06": 0.025, "DD-PBE0": 0.025, "r²SCAN": 0.025, "PBEsol": 0.023}, "spin_in_its_sphere_in_HSE06": {"s": 0.001, "p": 0.019}, "isotropic_a_MHz": {"HSE06": 2.86, "DD-PBE0": 2.92, "r²SCAN": 3.14, "PBEsol": 1.83}, "core's_part_of_a_in_HSE06_MHz": -1.44, "axial_b_MHz": {"HSE06": 1.54, "DD-PBE0": 1.53, "r²SCAN": 1.59, "PBEsol": 1.41}, "principal_values_in_HSE06_MHz": [5.93, 1.51, 1.14], "axis_of_b_in_HSE06": "0.62 0.51 0.59", "quadrupole_coupling_eQVzz/h_MHz": {"HSE06": 0.49, "DD-PBE0": 0.5, "r²SCAN": 0.49, "PBEsol": 0.46}, "η_in_HSE06": 0.88}], "agreement_between_methods": {"about": "Each is against HSE06. The overlap is 1 − Σ|s − s′|/Σ(|s| + |s′|) over all atoms, and is 1 where their spins are the same. The counts and the mean are over the shells above that have a principal value of 5 MHz or more in HSE06, and the mean is of the changes' sizes, in the principal value whose axis lies nearest to that of HSE06's largest. DD-PBE0 has nearly HSE06's share of exact exchange in this host, so their agreement is little test.", "DD-PBE0": {"overlap_of_the_atoms'_spins": 0.99, "shells_with_the_same_sign_of_a": "8 of 8", "same_strongest_shell": true, "mean_change_in_the_largest_principal_value_percent": 1}, "r²SCAN": {"overlap_of_the_atoms'_spins": 0.93, "shells_with_the_same_sign_of_a": "8 of 8", "same_strongest_shell": true, "mean_change_in_the_largest_principal_value_percent": 12}, "PBEsol": {"overlap_of_the_atoms'_spins": 0.83, "shells_with_the_same_sign_of_a": "8 of 8", "same_strongest_shell": true, "mean_change_in_the_largest_principal_value_percent": 20}}, "host_crystal": {"space_group": "P6_3/mmc", "primitive_cell_Å": ["2.5040 0.0000 0.0000", "-1.2520 2.1685 0.0000", "0.0000 0.0000 6.6610"], "supercell_matrix": [[-2, 3, -1], [-2, 3, 1], [5, 3, -1]], "nearest_image_Å": 12.8}, "run_times": ["a rough start in PBEsol or PBEsol+U, an HSE06 relaxation, and the couplings in HSE06 and then in the three other methods, in VASP (168 atoms): 5,308 s on 16 vCPUs (AMD EPYC)."]}